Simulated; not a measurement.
{"formula": "ThRh2Cd", "space_group": "P4/mmm", "property": "plasma frequency and Fermi velocity", "method": {"name": "r²SCAN", "program": "The DFT code and BoltzTraP2 26.3.1", "known_error": "In our tests on 28 metals, its plasma frequencies missed the measured ones by 13% in the median and were mostly too high, most of all in the magnets Fe and FeSn, at 1.7 and 2.6 times the measured."}, "notes": ["BoltzTraP2 interpolated the bands from 252 irreducible k-points. The sums over the Fermi surface are at 300 K, without spin–orbit coupling. The plasma frequency is Drude's, unscreened. All electrons are taken to have one mean free path λ, which isn't calculated. Correlations that make electrons heavier are left out."], "caution": "The crystal's structure or ground state is in some doubt; see the notes after the results.", "values": {"plasma_frequency_eV": 3.12, "rms_fermi_velocity_1e5_m_per_s": 5.56, "resistivity_times_mean_free_path_1e-16_ohm_m2": 32.5, "lowest_plasma_frequency_eV": 2.83, "highest_plasma_frequency_eV": 3.25, "resistivity_times_mean_free_path_along_best_axis_1e-16_ohm_m2": 31.5, "resistivity_times_mean_free_path_along_worst_axis_1e-16_ohm_m2": 34.8}, "structure": {"cell": {"a": 4.513, "c": 3.727}, "sites": [["Th", "1a", 0, 0, 0], ["Rh", "2e", 0, 0.5, 0.5], ["Cd", "1c", 0.5, 0.5, 0]], "relaxed_in": "r²SCAN", "starting_structure": "a calculated one from the Open Quantum Materials Database"}, "ground_state": {"method": "r²SCAN", "program": "dft", "energy_above_hull_meV_per_atom": 0, "magnetic_order": "none"}, "notes_on_the_results": {"notes": ["The plasma frequency is 3.25 eV in the ab plane and 2.83 along c, with a root mean square of 3.12. On their own k-mesh, these sums have 0.23 states per eV and atom at the Fermi level.", "The resistivity times λ is 31.5 × 10⁻¹⁶ Ω m² in the ab plane and 34.8 along c, with a harmonic mean of 32.5.", "The remaining notes are on the crystal's structure and ground state.", "Learned potentials relaxed some other structures of this formula and put them higher, and DFT didn't calculate them, so one may still be lower."]}, "run_times": {"this_property": ["r²SCAN single point with band energies, 3 runs (4 atoms, 588 k-points): from 10 s (bands at 252 k-points) to 19 s (bands at 105 k-points) on 4 vCPUs (Intel Xeon), summing to 41 s.", "BoltzTraP2, band interpolation and Boltzmann transport, 2 runs (4 atoms, 4 bands): 6 s (105 irreducible k-points) and 7 s (252 irreducible k-points) on 4 vCPUs (AMD EPYC).", "Together these used 3.6 vCPU-minutes."]}}